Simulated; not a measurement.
{"property": "energy of a planar fault", "host": "SiC", "host_structure": "4H", "fault": "single Shockley stacking fault (3,1) on (0 0 0 1)", "condition": "10×10²⁰ free holes per cm³", "series": ["The single Shockley stacking fault (3,1) on (0 0 0 1) in 4H-SiC, by free carriers"], "definition": "The energy is the excess over the perfect crystal, for each unit of the fault's area. The fault's numbers are Zhdanov's, counted towards the Si face. The carriers have a uniform background of opposite charge in place of dopants, in the neutral crystal's lattice. The smearing weakens their binding, and a deep level can draw only on the carriers of this short cell.", "method": "r²SCAN, with plane waves and PAW, in a periodic cell of 40 atoms with no vacuum, and one fault in its 50 Å. The stacking defines the structure, so none was searched for. The atoms and the cell relaxed along the normal, keeping the threefold symmetry. The plane waves faded out smoothly about a cutoff of 390 eV, with Gaussian smearing of 0.1 eV, and energies are taken to zero width. It was relaxed on 17×17×1 (generalised) k-points, and its energy is on 33×33×3 (generalised). The DFT code's search for lower electronic states ran on each final structure, and included magnetic ones. HSE06, PBEsol and LDA repeated it as single points on r²SCAN's structures, at 390, 390 and 390 eV. The structures were scaled by 1.000 for PBEsol and 0.994 for LDA, which brings the pure host to that functional's own volume. HSE06 took the coarser mesh, and its energies add r²SCAN's change from that to the finer one. There is no spin–orbit coupling, and no vibration or temperature. Neighbours are listed out to 2.30 Å, or to 1.22 times the nearest one's distance if that is more.", "known_errors": "Against measured intrinsic, I2 and single Shockley faults in 20 semiconductors, the median error was 10% (6 mJ/m²) in r²SCAN, 11% in HSE06, 18% in PBEsol and 29% in LDA. r²SCAN missed by a factor of 1.7 to 4.6 in ZnO, where it was low, and in GaN, InN, BeO, ZnS and ZnSe, where it was high. Other stackings' energies weren't checked. Cells half as long again moved 14 faults' energies by 1.2 mJ/m² (0.5%) on average, and at most by 9 (2.5%). The effect of strain or of carriers hasn't been checked against measurements.", "fault_energy_mJ_per_m2": {"r2SCAN": 14.0, "HSE06": 13.6, "PBEsol": 16.4, "LDA": 16.8}, "agreement": "The methods agree on the sign. They span 3.2, or 21% of their mean size.", "at_the_fault_r2SCAN": {"energy_for_each_cell_of_the_plane_meV": 7.2, "area_of_that_cell_ang2": 8.2, "on_the_coarser_mesh_mJ_per_m2": 13.4, "expansion_along_the_normal_ang": 0.0, "layers_by_cubic_or_hexagonal_stacking": "hchchchchcchhchchchc", "nearest_inequivalent_atoms": [{"element": "C", "height_ang": -4.09, "stacking": "hexagonal", "neighbours_ang": "3 Si at 1.884, 1 Si at 1.892", "bader_charge_e": -2.87}, {"element": "Si", "height_ang": -3.47, "stacking": "cubic", "neighbours_ang": "4 C at 1.885", "bader_charge_e": 2.9}, {"element": "C", "height_ang": -1.58, "stacking": "cubic", "neighbours_ang": "4 Si at 1.885", "bader_charge_e": -2.87}, {"element": "Si", "height_ang": -0.95, "stacking": "cubic", "neighbours_ang": "4 C at 1.885", "bader_charge_e": 2.89}, {"element": "C", "height_ang": 0.94, "stacking": "cubic", "neighbours_ang": "4 Si at 1.886", "bader_charge_e": -2.88}, {"element": "Si", "height_ang": 1.57, "stacking": "hexagonal", "neighbours_ang": "3 C at 1.886, 1 C at 1.894", "bader_charge_e": 2.89}, {"element": "C", "height_ang": 3.46, "stacking": "hexagonal", "neighbours_ang": "3 Si at 1.885, 1 Si at 1.894", "bader_charge_e": -2.87}, {"element": "Si", "height_ang": 4.09, "stacking": "hexagonal", "neighbours_ang": "3 C at 1.885, 1 C at 1.893", "bader_charge_e": 2.9}]}, "perfect_crystal_r2SCAN": {"space_group": "P6_3mc (186)", "unstrained_cell_to_which_the_indices_refer": {"a_ang": 3.078, "b_ang": 3.078, "c_ang": 10.076, "alpha": 90.0, "beta": 90.0, "gamma": 120.0}, "bulk_modulus_at_fixed_shape_and_sites_GPa": 227, "unstrained_gap_eV": 2.61, "atoms": [{"element": "C", "neighbours_ang": "3 Si at 1.884, 1 Si at 1.893", "bader_charge_e": -2.87}, {"element": "Si", "neighbours_ang": "4 C at 1.885", "bader_charge_e": 2.9}, {"element": "Si", "neighbours_ang": "3 C at 1.886, 1 C at 1.893", "bader_charge_e": 2.89}]}, "structure_r2SCAN": {"space_group": "R3m (160)", "cell_ang": [[3.078, 0.0, 0.0], [1.539, 2.665, 0.0], [-1.539, -0.888, 50.382]], "atoms_ang": ["Si 0.000 0.000 0.001", "C 0.000 0.000 1.894", "Si 1.539 0.888 2.519", "C 1.539 0.888 4.407", "Si 3.078 1.777 5.039", "C 3.078 1.777 6.932", "Si 1.539 0.888 7.557", "C 1.539 0.888 9.445", "Si 0.000 0.000 10.077", "C 0.000 0.000 11.970", "Si 1.539 0.888 12.595", "C 1.539 0.888 14.483", "Si 3.078 1.777 15.115", "C 3.078 1.777 17.008", "Si 1.539 0.888 17.634", "C 1.539 0.888 19.521", "Si 0.000 0.000 20.154", "C 0.000 0.000 22.046", "Si 1.539 0.888 22.673", "C 1.539 0.888 24.560", "Si 3.078 1.777 25.187", "C 3.078 1.777 27.075", "Si 0.000 0.000 27.706", "C 0.000 0.000 29.600", "Si 3.078 1.777 30.230", "C 3.078 1.777 32.123", "Si 0.000 0.000 32.749", "C 0.000 0.000 34.636", "Si 1.539 0.888 35.269", "C 1.539 0.888 37.162", "Si 0.000 0.000 37.787", "C 0.000 0.000 39.675", "Si 3.078 1.777 40.307", "C 3.078 1.777 42.200", "Si 0.000 0.000 42.825", "C 0.000 0.000 44.713", "Si 1.539 0.888 45.345", "C 1.539 0.888 47.238", "Si 0.000 0.000 47.864", "C 0.000 0.000 49.751"]}, "notes_on_the_results": {"doubts": ["In HSE06 the DFT code warned of excitonic_instability. That is a numerical caution on a cell with little or no gap, and not a finding."]}, "run_times": ["r²SCAN relaxation of the perfect crystal, in the DFT code (8 atoms): 12 s on 8 vCPUs (AMD EPYC).", "r²SCAN relaxation of a fault, with single points of it and of the perfect crystal, in the DFT code (40 atoms): 213 s on 16 vCPUs (AMD EPYC).", "HSE06 single points on r²SCAN's structures, in the DFT code (40 atoms): 23 s on one H200.", "PBEsol search for the perfect crystal's volume, in the DFT code (8 atoms): 4 s on 8 vCPUs (AMD EPYC).", "PBEsol single points on r²SCAN's structures, in the DFT code (40 atoms): 138 s on 16 vCPUs (AMD EPYC).", "LDA search for the perfect crystal's volume, in the DFT code (8 atoms): 5 s on 8 vCPUs (AMD EPYC).", "LDA single points on r²SCAN's structures, in the DFT code (40 atoms): 126 s on 16 vCPUs (AMD EPYC)."]}